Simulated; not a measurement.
{"material": "amorphous Co₆₄B₂₆Si₁₀", "nominal_atomic_percent": {"B": 26.0, "Co": 64.0, "Si": 10.0}, "how_its_cells_were_made": "The learned potential PET-OMat-S 1.0 cooled 4 melts of about 100 atoms (starting temperature 2400 to 2800 K) at 67 to 77 K/ps, with its pressure corrected to DFT's, to 45% of their starting temperature, and then to 300 K in a few ps. VASP, in r²SCAN at one k-point, with collinear spin from a ferromagnetic start, then relaxed each glass's atoms and volume at 0 K. So fast a quench leaves more disorder than a real glass has, and the composition may really crystallise or unmix.", "cell": "Number 4 of 4. One cell's values scatter about the glass's.", "atoms_in_the_cell": {"B": 26, "Co": 64, "Si": 10}, "structure": {"method": "A learned potential's quench, relaxed in r²SCAN by VASP.", "cubic_cell_side_angstrom": 9.808, "positions_angstrom": {"B": [[6.48, 0.77, 0.21], [6.67, 4.61, 4.43], [6.0, 6.13, 5.04], [3.18, 0.15, 0.09], [2.68, 5.77, 9.34], [4.78, 2.7, 2.43], [9.48, 3.14, 3.84], [1.28, 2.1, 8.61], [1.9, 8.81, 0.04], [5.31, 7.64, 0.87], [5.57, 1.85, 8.97], [5.59, 6.56, 9.29], [6.28, 9.07, 7.07], [5.33, 3.43, 8.16], [3.88, 5.22, 6.46], [1.31, 3.17, 4.8], [3.24, 4.17, 0.08], [6.99, 4.14, 0.98], [4.33, 1.57, 5.19], [8.76, 8.89, 8.91], [8.57, 5.02, 8.02], [3.49, 0.98, 6.76], [0.32, 5.05, 1.45], [8.98, 6.41, 1.05], [9.5, 2.13, 9.58], [0.79, 3.92, 6.28]], "Co": [[0.75, 5.99, 9.35], [6.09, 9.22, 1.62], [4.63, 1.12, 0.83], [9.49, 3.26, 7.83], [4.15, 6.02, 0.9], [8.37, 4.43, 2.71], [6.93, 6.27, 1.09], [6.67, 2.12, 1.97], [5.83, 4.36, 6.41], [9.38, 2.5, 1.78], [2.26, 4.98, 5.21], [2.04, 4.17, 7.9], [2.86, 6.48, 3.22], [8.38, 6.85, 8.83], [5.79, 2.71, 4.36], [6.59, 8.41, 9.19], [2.66, 0.51, 4.92], [6.69, 4.94, 8.73], [8.76, 9.15, 4.25], [4.49, 4.83, 4.42], [3.45, 2.32, 8.65], [7.65, 5.91, 6.38], [5.66, 7.04, 7.3], [8.73, 4.56, 0.15], [5.36, 7.07, 3.02], [7.53, 2.59, 9.59], [2.21, 0.25, 8.2], [5.88, 4.57, 2.56], [4.19, 6.93, 5.41], [2.98, 8.58, 6.69], [4.32, 5.13, 8.38], [8.37, 0.41, 0.49], [7.63, 6.42, 3.72], [0.25, 6.52, 2.83], [4.71, 0.02, 8.29], [0.29, 5.76, 6.97], [0.69, 1.4, 4.06], [1.65, 7.2, 5.2], [1.36, 8.67, 3.33], [6.7, 7.98, 5.31], [8.01, 3.46, 5.33], [0.77, 9.29, 5.95], [9.71, 5.02, 4.73], [8.31, 8.62, 6.97], [1.26, 4.07, 2.9], [1.18, 3.61, 0.23], [3.64, 8.61, 1.65], [4.61, 0.78, 3.25], [1.53, 2.01, 6.55], [8.07, 1.68, 3.69], [5.11, 3.48, 0.41], [2.9, 2.61, 1.38], [0.77, 8.09, 8.08], [7.21, 0.68, 8.12], [3.63, 3.24, 6.27], [9.67, 0.67, 8.09], [3.11, 2.71, 3.9], [5.37, 1.83, 6.9], [3.58, 7.83, 9.05], [7.08, 0.78, 5.67], [1.18, 0.9, 0.52], [0.1, 8.23, 0.71], [4.86, 9.48, 5.68], [2.52, 6.45, 7.36]], "Si": [[3.53, 4.48, 2.35], [7.32, 2.9, 7.34], [9.16, 1.38, 6.0], [3.62, 8.52, 3.94], [9.62, 0.22, 2.31], [9.19, 7.22, 5.3], [6.54, 9.56, 3.73], [8.05, 8.11, 2.11], [2.43, 0.72, 2.51], [1.99, 6.98, 1.22]]}}, "density": {"method": "The volume that VASP's r²SCAN gave after the learned potential's quench.", "known_error": "Against 31 measured amorphous metals it was 3% high on average, and its root-mean-square error in a change was 9%.", "g_per_cm3": 7.63}}